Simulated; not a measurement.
{"formula": "CuCo3Pd2Se8", "space_group": "R3m", "property": "electric field gradients and quadrupole couplings", "method": {"name": "r²SCAN", "program": "dft", "known_error": "In our tests on 74 crystals, 83 quadrupole couplings of various elements lay typically 10% from the measured ones, and within 25% four times in five, though small ones can be far off."}, "notes": ["The gradients are for atoms at rest. Vzz is the tensor's principal value of largest size. A coupling is the size of eQVzz/h, for the isotope's tabulated quadrupole moment Q (Stone, IAEA, INDC(NDS)-0833, 2021). A site's number counts its element's sites in the structure's order."], "caution": "Some of these results are doubtful; see the notes after them.", "structure": {"cell": {"a": 7.071, "c": 18.009}, "sites": [["Cu", "3a", 0, 0, 0], ["Co", "9b", 0.1664, 0.8336, 0.2052], ["Pd", "3a", 0, 0, 0.3716], ["Pd", "3a", 0, 0, 0.7437], ["Se", "3a", 0, 0, 0.1339], ["Se", "3a", 0, 0, 0.6072], ["Se", "9b", 0.1516, 0.8484, 0.4649], ["Se", "9b", 0.1788, 0.8212, 0.9462]], "relaxed_in": "r²SCAN", "starting_structure": "a calculated one from the Alexandria database"}, "values": {"sites": {"Cu": {"Vzz_1e21_V_per_m2": -0.86, "asymmetry": 0.0, "Vzz_axis": "along c (towards a neighbouring Se)", "isotope": "63Cu", "quadrupole_coupling_size_MHz": 4.55, "highest_NQR_line_MHz": 2.28}, "Co": {"Vzz_1e21_V_per_m2": -2.24, "asymmetry": 0.34, "isotope": "59Co", "quadrupole_coupling_size_MHz": 22.7, "highest_NQR_line_MHz": 4.81}, "Pd1": {"Vzz_1e21_V_per_m2": null}, "Pd2": {"Vzz_1e21_V_per_m2": null}, "Se1": {"Vzz_1e21_V_per_m2": 0.78, "asymmetry": 0.0}, "Se2": {"Vzz_1e21_V_per_m2": 1.76, "asymmetry": 0.0}, "Se3": {"Vzz_1e21_V_per_m2": 10.7, "asymmetry": 0.21}, "Se4": {"Vzz_1e21_V_per_m2": 8.39, "asymmetry": 0.01}}}, "ground_state": {"method": "r²SCAN", "program": "dft", "energy_above_hull_meV_per_atom": 16, "magnetic_order": "none"}, "notes_on_the_results": {"notes": ["In 10²¹ V/m², Vzz comes out as −3.2 (asymmetry 0.00) at Pd1 and −1.73 (asymmetry 0.00) at Pd2. That isn't given as a value, since it's what is left of large parts that cancel, on which our codes have disagreed.", "By Löwdin's projections, Cu's d orbitals hold 9.70 electrons, and dxy + dx²−y² − (dxz + dyz)/2 − dz² is +0.02, with z along the axis of Vzz. These counts move charge from anions to cations, so they compare only between sites with like neighbours, and to about 0.03 electron. A positive imbalance makes Vzz more positive, but uneven p orbitals, which aren't counted, often outweigh it.", "At Co, Se1, Se2, Se3 and Se4, a coarser mesh of k-points may change the gradient by up to a quarter, or by 0.04 × 10²¹ V/m² where it is small."]}, "run_times": {"this_property": ["r²SCAN single point with electric field gradients (14 atoms, 9×9×9 k-mesh): 33 s on 16 vCPUs (AMD EPYC).", "r²SCAN single point with electric field gradients (14 atoms, 7×7×7 k-mesh): 53 s on 4 vCPUs (Intel Xeon).", "r²SCAN single point (14 atoms, 7×7×7 k-mesh): 72 s on 4 vCPUs (AMD EPYC).", "Together these used 17 vCPU-minutes."]}}